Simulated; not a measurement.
{"formula": "BiSc3S6", "space_group": "P2_1/m", "property": "surface energy and band edges", "of": {"face": "(1 0 0)", "terminations": ["half a plane of Sc, with S at 0.39 Å, S at 0.81 Å and Bi at 1.27 Å beneath it as cut", "half a plane of Sc, with S at 0.42 Å and S at 1.19 Å beneath it as cut"]}, "method": {"name": "r²SCAN on a slab", "program": "dft"}, "notes": ["The cut leaves half of one plane on each side, and a face that ends in a whole plane can have very different values.", "The cut breaks 12.0 Sc–S (2.57 to 2.87 Å) and 7.2 Bi–S (2.82 to 3.15 Å) bonds per nm², for the two new faces together.", "The slab's two sides differ, so its energy and stress are their means, and any pair of numbers is in the order of the terminations.", "The slab is bare and stoichiometric. A learned potential (PET-OMat) chose its cut.", "The values leave out spin–orbit coupling.", "The remaining notes are on the crystal's structure and ground state.", "Without spin–orbit coupling, the gap in r²SCAN of a compound of Pb, Bi or Po can be far wider than the real one, as it is in PbTe and Bi₂Te₃.", "With spin–orbit coupling a gap in r²SCAN is usually too narrow, so it needn't be nearer the real one than the gap without."], "caution": "Some of these results are doubtful; see the notes after them.", "structure": {"cell": {"a": 10.748, "b": 3.813, "c": 10.882, "beta": 109.63}, "sites": [["Bi", "2e", 0.0355, 0.25, 0.1917], ["Sc", "2e", 0.1607, 0.25, 0.5858], ["Sc", "2e", 0.4416, 0.25, 0.337], ["Sc", "2e", 0.6693, 0.25, 0.9953], ["S", "2e", 0.1223, 0.25, 0.97], ["S", "2e", 0.3911, 0.25, 0.5576], ["S", "2e", 0.4801, 0.25, 0.1144], ["S", "2e", 0.7215, 0.25, 0.7715], ["S", "2e", 0.7976, 0.25, 0.247], ["S", "2e", 0.9197, 0.25, 0.5837]], "relaxed_in": "r²SCAN", "starting_structure": "a calculated one from the Alexandria database", "slab": {"atoms": 120, "thickness_A": 30.4, "surface_cell": {"a": 7.63, "b": 10.88, "gamma": 90.0}}}, "values": {"mean_surface_energy_J_per_m2": null, "ionisation_energy_eV": null, "electron_affinity_eV": null}, "ground_state": {"method": "r²SCAN", "program": "dft", "energy_above_hull_meV_per_atom": 47, "magnetic_order": "none"}, "notes_on_the_results": {"notes": ["As cut, the slab has an electric field inside, from a polar cut or from charge that passes between its sides, and it wasn't relaxed. Another termination of this face needn't have one. Such a field tilts a slab's levels, and makes its energy depend on its thickness. So its figures are unreliable, and none is given as a value."], "on_the_method": {"known_error": "None applies, since it gives no value."}}, "run_times": {"this_property": ["The learned potential PET-OMat, first guess at the structure, which DFT may not use (20 atoms): 9 s on 4 vCPUs (Intel Xeon).", "The learned potential PET-OMat, screening and relaxations of candidate slabs, 3 runs (at most 128 atoms): from 47 s (1 face) to 4.8 min (13 faces) on 16 vCPUs, summing to 7.4 min.", "r²SCAN relaxation in a fixed cell (40 atoms, 10 k-points, cell with vacuum, 5 steps): 97 s on 4 vCPUs (Intel Xeon Platinum 8488C).", "r²SCAN single point, 3 runs: from 13 s (20 atoms, 36 k-points) to 88 s (40 atoms, 12 k-points, cell with vacuum) on 4 vCPUs, summing to 2.3 min.", "r²SCAN relaxation in a fixed cell, 5 runs (10 k-points, cell with vacuum): from 10 s (20 atoms, 5 steps) to 2.7 min (60 atoms, 7 steps) on 16 vCPUs, summing to 4.3 min.", "r²SCAN single point, 10 runs: from 7 s (40 atoms, 18 k-points) to 4.8 min (120 atoms, 40 k-points, cell with vacuum) on 16 vCPUs, summing to 12 min.", "r²SCAN single point, 4 runs: from 33 s (20 atoms, 12 k-points, cell with vacuum) to 52 s (40 atoms, 4 k-points, cell with vacuum) on 4 vCPUs (Intel Xeon), summing to 2.9 min.", "r²SCAN single point with band energies, 3 runs (12 k-points, bands at 21 k-points, cell with vacuum): from 30 s (40 atoms) to 56 s (60 atoms) on 16 vCPUs (AMD EPYC), summing to 2.3 min.", "r²SCAN single point with band energies, 2 runs (20 atoms, bands at 1 k-point): 12 s (18 k-points) and 16 s (30 k-points) on 4 vCPUs (Intel Xeon).", "HSE06 single point with band energies (20 atoms, 30 k-points, bands at 4 k-points): 38 s on 16 vCPUs (AMD EPYC).", "HSE06 single point, 3 runs (cell with vacuum): from 61 s (40 atoms, 8 k-points) to 2.1 min (40 atoms, 4 k-points) on 16 vCPUs, summing to 5.1 min.", "Together these used 9.0 vCPU-hours.", "These runs were for 4 cuts of its faces together."]}}